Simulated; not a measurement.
{"formula": "Fe2VBr8", "space_group": "C2/m", "property": "magnetic ordering temperature, exchange couplings and magnons", "method": {"name": "r²SCAN+U+rVV10 (U = 2.5 eV on Fe and 1 eV on V) fit to collinear orders' energies, with a classical Monte Carlo", "program": "The DFT code and UppASD 6.0.2", "known_error": "On oxides and fluorides with a U it was mostly too low, and came within a quarter of the measured ordering temperature for 7 of 9 in our first test but only 1 of 11 in a second, where it gave 0.1 to 2 times the measured one, and it was far too high for a ferromagnetic iodide."}, "notes": ["The couplings are from the energies of collinear orders, with the relaxed crystal held. 17 runs were made, in cells of up to 22 atoms. The k-meshes have 18 to 30 points.", "The magnons are from linear spin-wave theory without anisotropy.", "The Curie–Weiss temperature is much rougher than an ordering temperature, and can have the wrong sign where couplings compete.", "A coupling's neighbours are the number of such pairs that an atom of its first site has, on average.", "With a U the couplings and magnons may still be too strong. Classical spins order too low, which can hide that in the temperature.", "The remaining notes are on the crystal's structure and ground state.", "In our tests on five chlorides and bromides, the gap in r²SCAN with a U was up to 1.5 eV too narrow.", "r²SCAN+U+rVV10 can choose the wrong magnetic order, or give one to a crystal that really has none."], "caution": "Some of these results are doubtful; see the notes after them.", "values": {"neel_temperature_K": 140, "mean_field_temperature_K": 501, "curie_weiss_temperature_K": -454, "model_keeps_the_order": true, "magnon_bandwidth_meV": 102, "fastest_magnon_speed_km_per_s": 8.5, "slowest_magnon_speed_km_per_s": 3.0, "mean_spins_with_what_they_induce_μB": {"Fe": 5.0, "V": 3.0}, "chief_couplings": [{"pair": "Fe–V", "distance_Å": 3.29, "neighbours": 1, "spins": "opposed", "J_meV": -73.3}, {"pair": "Fe–V", "distance_Å": 4.41, "neighbours": 1, "spins": "opposed", "J_meV": -23.7}, {"pair": "Fe–Fe", "distance_Å": 4.68, "neighbours": 1, "spins": "parallel", "J_meV": -4.7}, {"pair": "Fe–Fe", "distance_Å": 6.43, "neighbours": 2, "spins": "opposed", "J_meV": -4.5}, {"pair": "Fe–Fe", "distance_Å": 6.58, "neighbours": 1, "spins": "parallel", "J_meV": -6.1}, {"pair": "V–V", "distance_Å": 6.22, "neighbours": 2, "spins": "parallel", "J_meV": -6.7}]}, "structure": {"cell": {"a": 13.254, "b": 7.861, "c": 6.216, "beta": 91.97}, "sites": [["Fe", "4i", 0.1686, 0, 0.6236], ["V", "2a", 0, 0, 0], ["Br", "4i", 0.1678, 0, 0.2396], ["Br", "4i", 0.3363, 0, 0.7306], ["Br", "8j", 0.0794, 0.2367, 0.7635]], "relaxed_in": "r²SCAN+U+rVV10 (U = 2.5 eV on Fe and 1 eV on V)", "starting_structure": "a calculated one from the Alexandria database"}, "ground_state": {"method": "r²SCAN+U+rVV10", "program": "dft", "energy_above_hull_meV_per_atom": 73, "magnetic_order": "antiferromagnetic"}, "notes_on_the_results": {"notes": ["They are fitted to E = −Σ J e·e over pairs of unit vectors, so a positive J favours parallel spins. There are 10 couplings, out to 7.1 Å, which take in those of longer bonds. Of the couplings, 4 are too small to tell from none, and taken as none. The fit misses the energies by 2.3 meV per spin, where those energies span 140 meV per spin. With only 7 of the couplings it misses by 4.6, so the others may be standing in for something else, and the results are rough.", "All of one atom's couplings add up to: Fe +95.1, V +180 meV. In such a sum each counts as positive where it favours this order. In the model, parallel spins lie 135 meV per spin above this order, with the structure held.", "In the model this order is stable against every small turn, so no spiral, canting or other order lies lower.", "With the same couplings, quantum spins that all had one S would have mean-field and Curie–Weiss temperatures (S + 1)/S times as large as these classical ones. But the model's moments differ in size, and if the real spins do too, no such factor holds.", "The remaining notes are on the crystal's structure and ground state.", "The crystal's relaxation moved far from the starting structure."]}, "run_times": {"this_property": ["r²SCAN+U+rVV10 single point, 14 runs (22 atoms, 18 k-points, spin-polarised): 7 to 18 s each on 16 vCPUs, summing to 3.0 min.", "r²SCAN+U+rVV10 single point, 3 runs (11 atoms, 30 k-points, spin-polarised): 13 to 20 s each on 4 vCPUs (Intel Xeon), summing to 48 s.", "UppASD, classical Heisenberg Monte Carlo temperature scan with the model's ground state and spin waves (6 spins and 18 couplings per cell, supercells of some thousands of spins): 25 s on 16 vCPUs (AMD EPYC).", "Together these used 57 vCPU-minutes."]}}